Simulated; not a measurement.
{"material": "TiPdGe on GaN(000-1)", "family": "contacts to nitride semiconductors", "design": {"semiconductor": "GaN", "face": "(000-1)", "contact": "TiPdGe"}, "name": "TiPdGe on GaN(000-1)", "semiconductor": "GaN", "semiconductor_face": "(000-1)", "contact": "TiPdGe", "contact_structure": "relaxed from COD 8102974", "contact_space_group": "P-62m", "spin": "none, so any magnetic order is left out", "terminating_element": null, "segregated_element": null, "method": "Periodic cells of alternating semiconductor and contact, each with two interfaces and its own orientation of the contact, which takes the strain. The learned potential PET-MAD chose each cell's endings and arrangement. Our DFT code then relaxed all but the semiconductor's middle in r²SCAN (PAW, 480 eV). A barrier joins r²SCAN's Fermi level to the bulk's HSE06 band edges through the electrostatic potential in that middle, with spin–orbit coupling in the valence edge. It is the named face's, and the interface energy is the mean of that face's and the opposite one's. The interface energy is against the bulk semiconductor and the strained contact, whose strain energy is the learned potential's, at the chemical potentials given, which are in the middle of any range that is left free, and against the pure element for any added atoms. That with no reservoir has each cell at the potentials that favour it least, of those that the two crystals allow. A relaxation has settled once its forces are under 0.12 eV/Å and the next step promises under 0.03 eV, or once they are under 0.35 eV/Å and two steps have gained under 0.03 eV.", "check_against_measurements": {"summary": "This method failed its comparison with measurements on such contacts. Against published electron barriers of 13 contacts on GaN and AlN, it was 1.16 eV off (root mean square), though studies of n-type and p-type layers differ by more than that among themselves. Within one study, the difference between two contacts was 1.00 eV off, which is worse than the 0.42 eV of predicting none. AlGaN₂, BN, most compounds and interface energies are unchecked. That comparison came before the search was made to favour stoichiometric faces, and a rerun of most of its cases was still worse than predicting none. The calculated gaps of GaN and AlN are 3.15 and 5.61 eV, against a measured 3.43 (Liu et al., MRS Proceedings) and 6.02 (Physical Review B 82, 075208, 2010). So these values are this method's, and aren't known to be a real contact's.", "properties": {}}, "notes": ["on this polar face the barrier is rough, as the potential's slope in the semiconductor's middle is followed in a straight line to the face", "every interface is clean and at 0 K; the search lets the outer 3 to 4 Å of each crystal mix, which for a reactive metal can take up most or all of the contact, as that may be only 11 Å thick", "the search is short and can miss the lowest arrangement, and the barriers have no image lowering or band bending", "the k-mesh is shifted to leave out the zone's centre, so states at a band's very edge aren't sampled; a negative barrier means that the Fermi level lies in the band, and its size is rough", "VASP supplied the band edges' small steps from the k-mesh to the true extrema, and the spin–orbit shift", "in choosing the cells, any more or less N than a stoichiometric face has was priced at whichever end of the semiconductor's range of chemical potentials favours it least", "the search could add or remove outer atoms, so the element that meets the contact needn't be the one that usually ends this face"], "caution": "Some of these results are doubtful; see the notes after them.", "electron_barrier_eV": 1.39, "hole_barrier_eV": 1.76, "hse06_band_gap_eV": 3.15, "interface_energy_J_per_m2": -0.05, "interface_energy_with_no_reservoir_J_per_m2": 1.99, "values_are": "means over the cells", "cells_without_a_result": 0, "barrier_standard_error_eV": 0.27, "barrier_standard_error_is": "from the 0.27 eV by which such a contact's cells usually scatter", "chemical_potentials_against_the_elements_eV": {"Ga": -0.65, "N": -0.65, "Ti": -0.71, "Pd": -0.71, "Ge": -0.71}, "cells": [{"contact_face": "(0001)", "contact_strains_percent": [-3.3, -3.3], "area_angstrom2": 35.2, "formula": "Ga31Ge9N36Pd9Ti13", "electron_barrier_eV": 1.39, "hole_barrier_eV": 1.76, "interface_energy_J_per_m2": -0.05, "rough_electron_barrier_at_the_opposite_face_eV": 0.34, "k_mesh": [6, 6, 1], "largest_force_eV_per_angstrom": 0.08, "relaxation_settled": true, "thickest_mixed_layer_angstrom": 0.0, "contact_atoms": 31, "contact_atoms_over_3.6_angstrom_from_the_semiconductors": 14, "structure_from_the_learned_potential": {"lattice_angstrom": [[6.377, 0.0, 0.0], [3.188, 5.523, 0.0], [-1.421, -0.936, 35.146]], "species": ["Pd", "Pd", "Ge", "Pd", "Ge", "Ge", "Ti", "Ti", "Ti", "N", "N", "N", "N", "Ga", "Ga", "Ga", "Ga", "N", "N", "N", "N", "Ga", "Ga", "Ga", "Ga", "N", "N", "N", "N", "Ga", "Ga", "Ga", "Ga", "N", "N", "N", "N", "Ga", "Ga", "Ga", "Ga", "N", "N", "N", "N", "Ga", "Ga", "Ga", "Ga", "N", "N", "N", "N", "Ga", "Ga", "Ga", "Ga", "N", "N", "N", "N", "Ga", "Ga", "Ga", "Ga", "N", "N", "N", "N", "Ga", "Ga", "Ga", "N", "N", "N", "N", "Ti", "Ti", "Ti", "Ti", "Pd", "Ge", "Pd", "Ge", "Pd", "Ti", "Ti", "Ti", "Ge", "Ge", "Ge", "Pd", "Pd", "Pd", "Ti", "Ti", "Ti", "Ge"], "cartesian_positions_angstrom": [[7.152, 1.391, -13.109], [7.959, 5.483, -13.106], [6.372, 3.671, -13.102], [4.008, 4.135, -13.108], [3.184, 1.83, -12.997], [9.568, 5.516, -10.918], [1.613, 2.768, -10.87], [3.179, 0.008, -10.863], [4.785, 2.741, -10.864], [6.377, 3.678, -10.051], [1.557, 0.92, -10.051], [4.803, 0.881, -10.049], [3.213, 3.707, -10.049], [1.586, 0.915, -8.074], [4.79, 0.91, -8.073], [3.192, 3.686, -8.073], [6.378, 3.678, -8.07], [4.784, 2.755, -7.475], [3.187, -0.002, -7.476], [1.597, 2.759, -7.475], [6.378, -0.004, -7.462], [0.001, -0.001, -5.492], [1.596, 2.76, -5.498], [3.189, -0.0, -5.498], [4.784, 2.759, -5.498], [4.782, 0.919, -4.884], [6.377, 3.68, -4.886], [1.595, 0.92, -4.884], [3.189, 3.679, -4.884], [4.783, 0.92, -2.917], [6.377, 3.682, -2.917], [1.594, 0.92, -2.917], [3.188, 3.682, -2.917], [0.0, 0.0, -2.277], [1.594, 2.761, -2.277], [3.188, 0.0, -2.277], [4.783, 2.761, -2.277], [0.0, 0.0, -0.32], [1.594, 2.761, -0.32], [3.188, 0.0, -0.32], [4.783, 2.761, -0.32], [4.783, 0.92, 0.32], [6.377, 3.682, 0.32], [1.594, 0.92, 0.32], [3.188, 3.682, 0.32], [4.783, 0.92, 2.277], [6.377, 3.682, 2.277], [1.594, 0.92, 2.277], [3.188, 3.682, 2.277], [0.0, 0.0, 2.917], [1.594, 2.761, 2.917], [3.188, 0.0, 2.917], [4.783, 2.761, 2.917], [0.006, -0.002, 4.863], [1.597, 2.766, 4.876], [3.184, -0.001, 4.862], [4.782, 2.772, 4.862], [4.783, 0.924, 5.526], [6.367, 3.688, 5.502], [1.594, 0.913, 5.497], [3.199, 3.69, 5.515], [4.782, 0.927, 7.454], [1.593, 0.992, 7.439], [6.433, 3.648, 7.448], [3.133, 3.652, 7.471], [1.591, 2.761, 8.053], [6.359, 5.517, 8.087], [3.201, 5.525, 8.11], [4.786, 2.777, 8.128], [6.328, 5.515, 9.952], [0.065, 0.054, 9.981], [4.827, 2.778, 10.008], [4.757, 0.88, 10.781], [1.618, 0.758, 10.999], [3.367, 3.762, 11.015], [6.259, 3.777, 11.015], [8.042, 4.405, 11.908], [3.204, 1.81, 12.131], [6.728, 2.012, 12.172], [4.766, 4.585, 12.307], [5.761, 0.367, 14.098], [4.948, 2.66, 14.182], [6.555, 4.55, 14.276], [1.768, 0.897, 14.298], [2.559, 3.197, 14.29], [6.782, 2.279, 16.19], [4.426, 4.527, 16.171], [3.635, 1.364, 16.211], [8.156, 4.607, 16.2], [1.764, 0.886, 18.119], [4.945, 2.741, 18.147], [5.761, 0.461, 18.142], [2.564, 3.17, 18.146], [6.523, 4.569, 18.144], [6.804, 2.216, 20.084], [4.475, 4.601, 20.088], [3.578, 1.386, 20.084], [8.143, 4.578, 20.083]]}, "structure_relaxed_in_r2scan": {"lattice_angstrom": [[6.377, 0.0, 0.0], [3.188, 5.523, 0.0], [-1.45, -0.948, 35.01]], "species": ["Pd", "Pd", "Ge", "Pd", "Ge", "Ge", "Ti", "Ti", "Ti", "N", "N", "N", "N", "Ga", "Ga", "Ga", "Ga", "N", "N", "N", "N", "Ga", "Ga", "Ga", "Ga", "N", "N", "N", "N", "Ga", "Ga", "Ga", "Ga", "N", "N", "N", "N", "Ga", "Ga", "Ga", "Ga", "N", "N", "N", "N", "Ga", "Ga", "Ga", "Ga", "N", "N", "N", "N", "Ga", "Ga", "Ga", "Ga", "N", "N", "N", "N", "Ga", "Ga", "Ga", "Ga", "N", "N", "N", "N", "Ga", "Ga", "Ga", "N", "N", "N", "N", "Ti", "Ti", "Ti", "Ti", "Pd", "Ge", "Pd", "Ge", "Pd", "Ti", "Ti", "Ti", "Ge", "Ge", "Ge", "Pd", "Pd", "Pd", "Ti", "Ti", "Ti", "Ge"], "cartesian_positions_angstrom": [[7.143, 1.403, -13.039], [7.975, 5.494, -13.043], [6.389, 3.69, -13.105], [4.029, 4.161, -13.07], [3.194, 1.842, -12.967], [9.586, 5.526, -10.937], [1.66, 2.8, -10.898], [3.166, 0.036, -10.861], [4.801, 2.711, -10.888], [6.375, 3.683, -10.056], [1.542, 0.941, -10.045], [4.807, 0.864, -10.047], [3.247, 3.73, -10.058], [1.582, 0.924, -8.096], [4.785, 0.909, -8.091], [3.197, 3.69, -8.1], [6.374, 3.679, -8.106], [4.783, 2.754, -7.463], [3.18, -0.001, -7.466], [1.598, 2.768, -7.468], [6.376, -0.001, -7.454], [0.002, 0.001, -5.5], [1.598, 2.765, -5.51], [3.188, 0.001, -5.508], [4.785, 2.761, -5.507], [4.783, 0.92, -4.873], [6.379, 3.683, -4.874], [1.596, 0.924, -4.874], [3.192, 3.682, -4.873], [4.783, 0.92, -2.917], [6.377, 3.682, -2.917], [1.594, 0.92, -2.917], [3.188, 3.682, -2.917], [0.0, 0.0, -2.277], [1.594, 2.761, -2.277], [3.188, 0.0, -2.277], [4.783, 2.761, -2.277], [0.0, 0.0, -0.32], [1.594, 2.761, -0.32], [3.188, 0.0, -0.32], [4.783, 2.761, -0.32], [4.783, 0.92, 0.32], [6.377, 3.682, 0.32], [1.594, 0.92, 0.32], [3.188, 3.682, 0.32], [4.783, 0.92, 2.277], [6.377, 3.682, 2.277], [1.594, 0.92, 2.277], [3.188, 3.682, 2.277], [0.0, 0.0, 2.917], [1.594, 2.761, 2.917], [3.188, 0.0, 2.917], [4.783, 2.761, 2.917], [0.011, -0.003, 4.874], [1.602, 2.765, 4.89], [3.19, -0.001, 4.874], [4.787, 2.77, 4.875], [4.79, 0.923, 5.526], [6.374, 3.688, 5.495], [1.6, 0.913, 5.492], [3.205, 3.69, 5.507], [4.79, 0.923, 7.473], [1.599, 0.984, 7.456], [6.434, 3.651, 7.462], [3.145, 3.652, 7.484], [1.598, 2.761, 8.045], [6.367, 5.516, 8.086], [3.211, 5.521, 8.116], [4.794, 2.775, 8.12], [6.35, 5.521, 9.972], [0.063, 0.045, 10.009], [4.838, 2.772, 10.018], [4.77, 0.895, 10.739], [1.626, 0.764, 10.994], [3.347, 3.743, 10.987], [6.274, 3.776, 10.974], [8.037, 4.38, 11.948], [3.158, 1.863, 12.108], [6.739, 2.027, 12.173], [4.757, 4.583, 12.282], [5.749, 0.381, 14.112], [4.925, 2.664, 14.159], [6.538, 4.55, 14.214], [1.747, 0.886, 14.272], [2.535, 3.189, 14.284], [6.777, 2.284, 16.16], [4.414, 4.51, 16.151], [3.621, 1.357, 16.169], [8.146, 4.612, 16.175], [1.75, 0.882, 18.065], [4.932, 2.728, 18.106], [5.756, 0.469, 18.096], [2.558, 3.158, 18.102], [6.496, 4.564, 18.088], [6.813, 2.234, 20.026], [4.435, 4.593, 20.014], [3.564, 1.348, 20.021], [8.128, 4.579, 20.011]]}}], "notes_on_the_results": {"notes": ["in cell 1 the two interfaces together hold much more N than the semiconductor's formula gives, as the search could add and remove atoms; a real contact with less N to draw on could have another barrier", "a negative interface energy may mean that the two crystals gain by reacting, or may come from where a free chemical potential was put in its range. The barrier is that of the arrangements found, and another search could give a different one", "the search could add or remove atoms at the chemical potentials given, as if from a reservoir, and the interface energy includes what that gained; had the two crystals been their only source, with pure elements left over, the same cells would give 1.99 J/m², or less if those elements reacted in turn"]}, "run_times": ["structure search with the learned potential PET-MAD, 2 runs (98 to 200 atoms): 370 to 1,216 s each on 16 vCPUs (AMD EPYC, Intel Xeon).", "r²SCAN relaxation in our DFT code (98 atoms): 197 s on 16 vCPUs (Intel Xeon).", "r²SCAN single point in our DFT code (98 atoms): 1,213 s on 16 vCPUs (Intel Xeon)."]}